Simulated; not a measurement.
{"formula": "EuRu4P12", "space_group": "Im-3", "property": "orbital make-up of the electronic states", "method": {"name": "r²SCAN, with Löwdin's projections of the states", "program": "our DFT code", "known_error": "In our tests on 61 crystals, our DFT code and VASP agreed within 0.05 eV on a centre and 1 point on a share nine times in ten, but another choice of orbitals often changes a share by 10 to 60% of itself, and typically moves a centre by 0.1 eV, or by 0.3 for an early metal's d and 0.7 for a metal's p."}, "notes": ["Our DFT code projects the states on free atoms' orbitals, made orthogonal by Löwdin's method, and our own script averages over energy, so counts and shares are approximate.", "A shell's centre is the mean energy of the middle 80% of its filled states, over all its element's atoms, and its marks are the means around their 10% and 90% points. Its count includes its share of the bonds, so a formally empty shell has one too.", "Energies are from the Fermi level, and states are counted down to −12 eV, or −17 for Eu 5d and P 3p. A shell may have gaps between its marks, so its centre is a mean and needn't be a level. Weight in a distant band can pull a mark far out, and the centre too.", "Densities of states are of both spins, and are converged to about 5%, except beside narrow peaks and in dips. Those at the Fermi level are averaged over about 0.1 eV, so beside a steep edge they take in its tail.", "The rest of the states lies in shells that aren't named, such as most elements' outer s, or in no orbital, as between the atoms. Most metals' empty p shells aren't projected on, so their neighbours' counts and shares take in part of that weight.", "The d shell of Eu is wide enough to take in part of the neighbours' states, so its weight in the filled states and at the Fermi level can be too high.", "These states are calculated without spin–orbit coupling, which would split Eu 4f.", "The remaining notes are on the crystal's structure and ground state.", "r²SCAN puts Eu's filled 4f levels too high, which narrows the gap of a compound of divalent Eu or closes it, and its volume can be 5% too small.", "r²SCAN can choose the wrong magnetic order in a metal."], "caution": "Some of these results are doubtful; see the notes after them.", "values": {"filled_shells": {"Eu 5d": {"electrons_per_atom": 1.9, "centre_eV": null, "lower_mark_eV": null, "upper_mark_eV": -0.6}, "Eu 4f": {"electrons_per_atom": 6.8, "centre_eV": -0.43, "lower_mark_eV": -0.7, "upper_mark_eV": -0.1}, "Ru 4d": {"electrons_per_atom": 7.4, "centre_eV": -2.13, "lower_mark_eV": -5.6, "upper_mark_eV": -0.5}, "P 3p": {"electrons_per_atom": 3.3, "centre_eV": -3.68, "lower_mark_eV": -8.4, "upper_mark_eV": -0.7}}, "states_at_the_fermi_level_per_eV_per_atom": 0.2, "mean_states_per_eV_per_atom_in_ranges_from_the_fermi_level": {"−1.5 to 0 eV": 1.17, "−0.3 to 0 eV": 1.1, "0 to 0.3 eV": 0.094, "0 to 1.5 eV": 0.077}, "shares_at_the_fermi_level_percent": {"Eu 4f": 36, "P 3p": 30, "Ru 4d": 29, "Eu 5d": 1, "the rest": 3}, "states_at_the_fermi_level_per_eV_per_atom_of_its_element": {"Eu 5d": 0.04, "Eu 4f": 1.24, "Ru 4d": 0.25, "P 3p": 0.088}}, "structure": {"cell": {"a": 8.068}, "sites": [["Eu", "2a", 0, 0, 0], ["Ru", "8c", 0.25, 0.25, 0.25], ["P", "24g", 0, 0.1432, 0.3587]], "relaxed_in": "r²SCAN", "starting_structure": "a calculated one from the Materials Project"}, "ground_state": {"method": "r²SCAN", "program": "our DFT code", "energy_above_hull_meV_per_atom": 0, "magnetic_order": "ferromagnetic"}, "notes_on_the_results": {"notes": ["Part of Eu 5d lies far down, among the s bands, which pull its lower mark down to −11.8 eV, and can pull its centre too, which comes out at −4.56 eV, so neither is given as a value.", "Averaged over about 0.1 eV, the curve that gives the ranges' means has 0.481 at its own Fermi level, so the figures at the Fermi level depend much on how the states are smeared and sampled.", "Within 1.5 eV of the Fermi level the density of states, per eV and atom and averaged over about 0.1 eV, is highest (1.87) at −0.55 eV. It stays above half of that from −1.33 to −0.08 eV. Within 1.5 eV of the Fermi level it is lowest (0.010) at the upper end of that range."]}, "run_times": {"this_property": ["Our DFT code, r²SCAN single point with density of states (17 atoms, 6×6×6 k-mesh, 12×12×12 k-mesh for the density of states, spin-polarised): 47 s on 16 vCPUs (AMD EPYC)."]}}